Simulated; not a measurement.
{"formula": "Pd2ZrGa", "space_group": "Fm-3m", "property": "relaxed structure and ground state", "method": {"name": "B3LYP", "program": "dft", "in_general": "The crystal is relaxed with density functional theory in a plane-wave PAW code, using B3LYP, a hybrid functional that was fitted to molecules, with a fifth of exact exchange, with spin. DFT starts from a learned potential's guess (PET-MAD or PET-OMat) where that lies near the starting structure, and from the starting structure too where the guess goes far. A few collinear magnetic orders are tried wherever a moment survives, and the relaxation keeps the starting symmetry unless such an order lowers it. All this is at 0 K, for perfectly ordered crystals, without zero-point energy, spin–orbit coupling, a Hubbard U or long-range dispersion forces. Here r²SCAN relaxes each crystal first and searches its magnetic orders. B3LYP then relaxes it again on a coarser k-mesh, and its energy is corrected to the usual mesh by the change that r²SCAN shows between the two. In HSE06, where we tested it, that leaves an error of about 2 meV per atom in an insulator, and up to 20 in a metal. Where both functionals give a crystal no moments and a gap of over 0.15 eV, and r²SCAN shows that the coarser mesh displaces its structure, that is corrected in the same way."}, "notes": ["B3LYP began from r²SCAN's result, and ran on a coarser k-mesh. Its energy is corrected to the usual mesh by the change that r²SCAN shows between the two, which in a metal leaves it uncertain by 5 to 20 meV per atom."], "values": {"volume_Å3_per_atom": 17.17, "density_g_per_cm3": 9.04, "formation_energy_eV_per_atom": -0.801, "band_gap_eV": 0.0, "magnetic_order": "none"}, "structure": {"cell": {"a": 6.501}, "sites": [["Pd", "8c", 0.25, 0.25, 0.25], ["Zr", "4a", 0, 0, 0], ["Ga", "4b", 0.5, 0.5, 0.5]], "relaxed_in": "B3LYP", "starting_structure": "a calculated one from the Materials Cloud three-dimensional crystals database, as copied in the data set Massive Atomic Diversity", "before_relaxation": {"space_group": "Fm-3m", "cell": {"a": 6.366}, "sites": [["Pd", "8c", 0.25, 0.25, 0.25], ["Zr", "4a", 0, 0, 0], ["Ga", "4b", 0.5, 0.5, 0.5]]}}, "notes_on_the_results": {"notes": ["Relaxed Pd₂ZrGa: space group Fm-3m, 4 atoms in the primitive cell, 17.17 Å³ per atom, 9.04 g/cm³", "Neighbours: Pd has 4 Ga at 2.81 Å, 4 Zr at 2.81 Å and 6 Pd at 3.25 Å. Zr has 8 Pd at 2.81 Å and 6 Ga at 3.25 Å. Ga has 8 Pd at 2.81 Å and 6 Zr at 3.25 Å.", "Formation energy: −0.801 eV per atom, from fcc Pd (space group Fm-3m, ferromagnetic in the lowest state that our search found in B3LYP, unlike the real metal), hcp Zr (space group P6_3/mmc) and α-Ga (space group Cmce).", "Magnetism: no moments. No lower state with moments came from a search in r²SCAN, or from a start with high spins in B3LYP.", "r²SCAN had relaxed the crystal to 16.47 Å³ per atom.", "Band gap (B3LYP): none, so it is a metal."]}, "run_times": {"this_calculation": ["r²SCAN single point, 9 runs: from 3 s (4 atoms, 7×7×7 k-mesh) to 14 s (8 atoms, 256 k-points, spin-polarised, light settings) on 4 vCPUs (AMD EPYC), summing to 63 s.", "r²SCAN relaxation, 2 runs (4 atoms): 7 s (8×8×8 k-mesh, 5 steps) and 13 s (15×15×15 k-mesh, 4 steps) on 4 vCPUs (AMD EPYC).", "B3LYP single point, 3 runs (4 atoms, 7×7×7 k-mesh): from 33 s (spin-polarised) to 40 s on 16 vCPUs, summing to 1.8 min.", "B3LYP relaxation (4 atoms, 7×7×7 k-mesh, 5 steps): 64 s on 16 vCPUs (AMD EPYC).", "Together these used 51 vCPU-minutes."]}}